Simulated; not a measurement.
{"formula": "SnSbBS4", "space_group": "P2_1", "property": "Seebeck coefficient against doping and temperature", "of": {"carriers": "electrons"}, "method": {"name": "Boltzmann equation at a constant relaxation time, on r²SCAN's bands with spin–orbit coupling and without rVV10", "program": "The DFT code and BoltzTraP2 26.3.1", "known_error": "In our only tests with gaps over 1 eV in r²SCAN, on three oxides and TiCoSb, whose gaps reach 2.2 eV, it fell short of all 14 measured coefficients, typically by a third. Our checks add no k-points between the lines that a note describes, so a value can occasionally be off by several times what they show, above all where many bands cross near an edge, as in a supercell."}, "notes": ["Each mass is that of one parabolic band with as many electrons and the same conductivity or Seebeck coefficient.", "The values without an axis are for grains of all orientations side by side. In so low a symmetry the axes are the conductivity's principal ones, which are found anew at each doping and temperature.", "While one sign of carrier conducts, the coefficient depends on how the relaxation time changes with energy, and not on its length. The second set of values has scattering in proportion to the density of states, which in doped crystals missed measurements by more, nearly always falling short, and sometimes had the wrong sign.", "The highest power factor is sought among the dopings of 10¹⁷ to 10²¹ per cm³ that give the coefficient the carriers' own sign, and leave the Fermi level within 0.5 eV of the gap.", "Doping only moves the Fermi level in the static crystal's bands, which is crude at 10²¹ per cm³. Phonon drag and polarons are left out, and whether the crystal can be so doped or so heated isn't calculated.", "The remaining notes are on the crystal's structure and ground state.", "The gap in r²SCAN+rVV10 is typically 20 to 30% too narrow, by our tests."], "values": {"net_doping_per_cm3": [1e+18, 1e+19, 1e+20, 1e+21], "seebeck_coefficient_microvolt_per_K": {"300 K": [-494, -300, -135, -64], "600 K": [-620, -423, -239, -111], "900 K": [-697, -499, -307, null]}, "seebeck_coefficient_with_scattering_by_density_of_states_microvolt_per_K": {"300 K": [-413, -224, -79, 13], "600 K": [-523, -327, -144, null], "900 K": [-594, -396, -205, null]}, "seebeck_coefficient_by_axis_microvolt_per_K": {"best conducting": {"300 K": [null, null, null, null], "600 K": [null, null, null, null], "900 K": [null, null, null, null]}, "second": {"300 K": [null, null, null, null], "600 K": [null, null, null, null], "900 K": [null, null, null, null]}, "third": {"300 K": [null, null, null, null], "600 K": [null, null, null, null], "900 K": [null, null, null, null]}}, "conductivity_over_relaxation_time_1e18_per_ohm_m_s": {"300 K": [null, null, null, null], "600 K": [null, null, null, null], "900 K": [null, null, null, null]}, "conductivity_over_relaxation_time_by_axis_1e18_per_ohm_m_s": {"best conducting": {"300 K": [null, null, null, null], "600 K": [null, null, null, null], "900 K": [null, null, null, null]}, "second": {"300 K": [null, null, null, null], "600 K": [null, null, null, null], "900 K": [null, null, null, null]}, "third": {"300 K": [null, null, null, null], "600 K": [null, null, null, null], "900 K": [null, null, null, null]}}, "undoped_seebeck_coefficient_microvolt_per_K": {"900 K": null}, "undoped_seebeck_coefficient_with_scattering_by_density_of_states_microvolt_per_K": {"900 K": null}, "undoped_seebeck_coefficient_by_axis_microvolt_per_K": {"best conducting": {"900 K": null}, "second": {"900 K": null}, "third": {"900 K": null}}, "undoped_conductivity_over_relaxation_time_1e18_per_ohm_m_s": {"900 K": null}, "undoped_conductivity_over_relaxation_time_by_axis_1e18_per_ohm_m_s": {"best conducting": {"900 K": null}, "second": {"900 K": null}, "third": {"900 K": null}}, "undoped_carriers_of_each_sign_per_cm3": {"900 K": 2800000000000000.0}, "fermi_level_above_the_conduction_band_bottom_eV": {"300 K": [-0.07, -0.01, 0.07, 0.24], "600 K": [-0.22, -0.1, 0.03, 0.21], "900 K": [-0.41, -0.23, -0.05, 0.18]}, "conductivity_mass_in_electron_masses": {"300 K": [null, null, null, null], "600 K": [null, null, null, null], "900 K": [null, null, null, null]}, "seebeck_mass_in_electron_masses": {"300 K": [1.0, 1.0, 1.1, 2.2], "600 K": [1.3, 1.3, 1.4, 2.0], "900 K": [1.6, 1.6, 1.7, null]}, "highest_power_factor_over_relaxation_time_1e10_W_per_m_K2_s": {"300 K": null, "600 K": null, "900 K": null}, "doping_at_that_power_factor_per_cm3": {"300 K": null, "600 K": null, "900 K": null}, "seebeck_coefficient_at_that_power_factor_microvolt_per_K": {"300 K": null, "600 K": null, "900 K": null}, "with_a_coefficient_of_at_least_100_microvolt_per_K": {"highest_power_factor_over_relaxation_time_1e10_W_per_m_K2_s": {"300 K": null}, "doping_at_that_power_factor_per_cm3": {"300 K": null}, "seebeck_coefficient_at_that_power_factor_microvolt_per_K": {"300 K": null}}, "gap_of_these_bands_eV": 1.8}, "structure": {"cell": {"a": 5.976, "b": 6.22, "c": 9.264, "beta": 108.03}, "sites": [["Sn", "2a", 0.2311, 0, 0.4376], ["Sb", "2a", 0.1975, 0.9277, 0.8389], ["B", "2a", 0.3386, 0.4254, 0.8007], ["S", "2a", 0.0586, 0.4209, 0.8367], ["S", "2a", 0.0884, 0.411, 0.4205], ["S", "2a", 0.4872, 0.1786, 0.7814], ["S", "2a", 0.4945, 0.6712, 0.7931]], "relaxed_in": "r²SCAN+rVV10", "starting_structure": "a guess, made by putting other elements into another crystal's structure, and relaxing or resizing it with learned potentials"}, "ground_state": {"method": "r²SCAN+rVV10", "program": "dft", "energy_above_hull_meV_per_atom": 0, "magnetic_order": "none"}, "notes_on_the_results": {"notes": ["The bands have a gap of 1.80 eV, against a gap of 1.82 eV without spin–orbit coupling.", "Within 0.3 eV of their bottom, the conduction bands have minima at a point near k = (0.15, 0, −0.21) (2 valleys, in one spin–orbit branch), at a point near k = (0.14, 0, −0.19) (2 valleys, in one spin–orbit branch, 0.02 eV higher), at a point near k = (0.5, 0.28, 0) (2 valleys, in one spin–orbit branch, 0.15 eV higher), at a point near k = (0.5, 0.28, 0) (2 valleys, in one spin–orbit branch, 0.18 eV higher) and further off at other points. Here k is in the reciprocal axes of the conventional cell. Valleys with a barrier of under 15 meV between them count as one. Where the coupling parts the spins, a valley that is named for a point may lie beside it. Where two bands cross, the interpolation can make the crossing look like a valley.", "The sums count the calculated bands' states within 1.2 eV of the band edges, with BoltzTraP2's limit on the Fermi function's argument (fd._FD_XMAX) set to 60. For the second set, our script finds the mean squared velocity at each energy in bins of 0.005 meV, on up to eight randomly shifted k-meshes.", "BoltzTraP2 interpolated the bands from 2,773 k-points that symmetry leaves distinct, and misses further points near the edges by about 1 meV. The crystal's lattice planes lie up to 8.8 Å apart, so each k-point near a band edge was put on a line of 16 across the zone, at right angles to those planes. As a check, the sums were repeated with lines of half as many, and with a Fourier series that is smoother from one line to the next, each time with other random shifts. That changes the given tables of Seebeck coefficients and conductivities by 5% or less, with a coefficient's size taken as at least 86 μV/K and at most 500. Any that it changes by over 5%, or doesn't give, is null, as is an axis's coefficient wherever its conductivity is. So is any mass or power factor that rests on one, or itself changes by over 10%, or whose best doping isn't settled.", "The undoped values hang on the gap, and the coefficient above all on the assumption that electrons and holes have the same relaxation time. At 900 K they hold only for a perfect crystal, since a real one's defects can outnumber so few carriers. At 300 and 600 K so few carriers cross the gap that they aren't given."]}, "run_times": {"this_property": ["r²SCAN single point, 2 runs (14 atoms): 10 s (30 k-points) and 31 s (120 k-points) on 4 vCPUs (AMD EPYC).", "r²SCAN single point with band energies (14 atoms, 30 k-points, bands at 101 k-points): 16 s on 16 vCPUs (AMD EPYC).", "r²SCAN single point with band energies, 2 runs (14 atoms, 30 k-points): 20 s (bands at 20 k-points) and 23 s (bands at 36 k-points) on 4 vCPUs (AMD EPYC).", "r²SCAN+SOC single point with band energies, 3 runs (14 atoms, 30 k-points): from 42 s (bands at 39 k-points) to 2.4 min (bands at 190 k-points) on 16 vCPUs (Intel Xeon), summing to 4.1 min.", "r²SCAN+SOC single point with band energies, 11 runs (14 atoms, 30 k-points, bands at 228 k-points): 1.8 to 5.4 min each on 16 vCPUs (Intel Xeon), summing to 40 min.", "BoltzTraP2, band interpolation and Boltzmann transport, 3 runs (14 atoms, 20 bands): from 25 s (1,393 irreducible k-points) to 60 s (2,773 irreducible k-points) on 4 vCPUs (AMD EPYC), summing to 2.1 min.", "BoltzTraP2, band interpolation and search for valleys (14 atoms, 20 bands, 271 irreducible k-points): 3 s on 4 vCPUs (AMD EPYC).", "Together these used 12 vCPU-hours."]}}